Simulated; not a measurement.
{"formula": "BaMg2Ag4Al", "space_group": "R-3m", "property": "orbital make-up of the electronic states", "method": {"name": "r²SCAN, with Löwdin's projections of the states", "program": "our DFT code", "known_error": "In our tests on 61 crystals, our DFT code and VASP agreed within 0.05 eV on a centre and 1 point on a share nine times in ten, but another choice of orbitals often changes a share by 10 to 60% of itself, and typically moves a centre by 0.1 eV, or by 0.3 for an early metal's d and 0.7 for a metal's p."}, "notes": ["Our DFT code projects the states on free atoms' orbitals, made orthogonal by Löwdin's method, and our own script averages over energy, so counts and shares are approximate.", "A shell's centre is the mean energy of the middle 80% of its filled states, over all its element's atoms, and its marks are the means around their 10% and 90% points. Its count includes its share of the bonds, so a formally empty shell has one too.", "Energies are from the Fermi level, and states are counted down to −12 eV, or −17 for Ba 5p and Al 3p. A shell may have gaps between its marks, so its centre is a mean and needn't be a level. Weight in a distant band can pull a mark far out, and the centre too.", "Densities of states are of both spins, and are converged to about 5%, except beside narrow peaks and in dips. Those at the Fermi level are averaged over about 0.1 eV, so beside a steep edge they take in its tail.", "The empty d shell of Ba is projected on for the shares, and not for the counts.", "The d shell of Ba is wide enough to take in part of the neighbours' states, so its weight at the Fermi level can be too high.", "These states are calculated without spin–orbit coupling, which would split Ba 5p."], "caution": "Some of these results are doubtful; see the notes after them.", "structure": {"cell": {"a": 4.601, "c": 29.902}, "sites": [["Ba", "3a", 0, 0, 0], ["Mg", "6c", 0, 0, 0.2318], ["Ag", "6c", 0, 0, 0.1366], ["Ag", "6c", 0, 0, 0.4117], ["Al", "3b", 0, 0, 0.5]], "relaxed_in": "r²SCAN", "starting_structure": "a calculated one from the Alexandria database"}, "values": {"filled_shells": {"Ba 5p": {"electrons_per_atom": 6.0, "centre_eV": -13.94, "lower_mark_eV": -14.1, "upper_mark_eV": -13.9}, "Ag 4d": {"electrons_per_atom": 9.9, "centre_eV": -5.32, "lower_mark_eV": -6.1, "upper_mark_eV": -4.6}, "Al 3p": {"electrons_per_atom": 3.1, "centre_eV": -3.3, "lower_mark_eV": -6.5, "upper_mark_eV": -0.4}}, "states_at_the_fermi_level_per_eV_per_atom": 0.53, "mean_states_per_eV_per_atom_in_ranges_from_the_fermi_level": {"−1.5 to 0 eV": 0.38, "−0.3 to 0 eV": 0.52, "0 to 0.3 eV": 0.46, "0 to 1.5 eV": 0.4}, "shares_at_the_fermi_level_percent": {"Ba 5d": 30, "Al 3p": 19, "Ag 4d": 4, "the rest": 46}, "states_at_the_fermi_level_per_eV_per_atom_of_its_element": {"Ba 5d": 1.3, "Ag 4d": 0.045, "Al 3p": 0.8}}, "ground_state": {"method": "r²SCAN", "program": "our DFT code", "energy_above_hull_meV_per_atom": 111, "magnetic_order": "none"}, "notes_on_the_results": {"notes": ["Within 1.5 eV of the Fermi level the density of states, per eV and atom and averaged over about 0.1 eV, is highest (0.57) at −0.05 eV. Within 1.5 eV of the Fermi level it is lowest (0.28) at −1.40 eV.", "The rest of the states lies in shells that aren't named, such as most elements' outer s, or in no orbital, as between the atoms. At the Fermi level it is so large that the named shells are a poor description. Most metals' empty p shells aren't projected on, so their neighbours' counts and shares take in part of that weight."]}, "run_times": {"this_property": ["Our DFT code, r²SCAN single point with density of states, 2 runs (8 atoms, 9×9×9 k-mesh, 17×17×17 k-mesh for the density of states): 40 to 54 s each on 16 vCPUs (Intel Xeon).", "Of these, the runs added for the analysis of the shells (methods run: r²SCAN) used 14 vCPU-minutes.", "Of these, the runs added for the analysis of the Fermi level (methods run: r²SCAN) used 11 vCPU-minutes.", "A calculation may also rest on runs that weren't added for it."]}}